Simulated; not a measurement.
{"fragment": "Co(iPr-amd)2", "formula": "CoC16H34N4", "covered_by": "Co*, 32 in the cell, or 20.5 a nm²", "abbreviations": {"iPr-amd": "N,N'-diisopropylacetamidinate, C8H17N2"}, "face": "CoSi(100)", "about": "Part of a network of reactions for the thermal atomic layer deposition of CoSi on itself. The slab was cut from the crystal at rev-vdW-DF2's lattice (a = 4.419 Å), and is 7.5 Å thick, with its lowest 50% of atoms held and Co and Si outermost. In rev-vdW-DF2 it had the lowest surface energy, by only 1 to 3%, of 29 endings of 6 low-index faces that aren't polar, each in its smallest cell, at chemical potentials midway between those of the film's equilibria with its two neighbouring solids. In rev-vdW-DF2's tests of this slab with Cl, CO and an adatom, a finer k-mesh than the energies' moved an energy of adsorption by up to 0.008 eV (0.5%), a wider cell (where the site was the same) by 0.005 eV (0.3%), and more held layers by 0.01 eV (0.7%), where the percentages are of those energies' mean size. The clean slab has no moment in rev-vdW-DF2, but r²SCAN+rVV10 has a magnetic state that is 20 meV an atom lower, which isn't used.", "method": "Plane-wave PAW DFT in our DFT code. rev-vdW-DF2 made the structures and vibrations, from starts that learned potentials proposed, and r²SCAN+rVV10, optB88-vdW and RPBE are single points on those structures. optB88-vdW is close kin to rev-vdW-DF2, so their agreement shows little. RPBE has no dispersion, so it binds large fragments too weakly, to the slab and to each other. A star marks what is adsorbed. Energies are electronic, with no zero-point energy unless they say so. PET-MAD ran with D3 dispersion. The slab is Co64Si64, with its lowest 64 atoms held, in a cell of 1.56 nm² by 27.5 Å, with a dipole correction. Its k-mesh is 2×2 shifted for structures and 2×2 shifted for energies, which are extrapolated from a Gaussian smearing of 0.2 eV. Each energy had a search for lower electronic states. rev-vdW-DF2's also tested for a magnet, and the other methods have spin only where it found one. In a bond or a structure the slab's atoms are marked (s) and the layer's (l), and z is from the slab's highest atom under the layer alone. Atoms count as bonded within 1.22 times the sum of their covalent radii plus 0.1 Å, and hollows of different stacking aren't told apart. Wavenumbers are with the slab held still, so by the reduced mass the stretch of a bond to one of its atoms is too low, by up to about half where that atom is much the lighter. The layer is held still too, so the stretch of a heavy atom's bond to one of its light atoms can be several times too low. The layer serves as the surface. Its atoms stay near their places in the lowest arrangement found in which all touch the slab, and none of the slab's moves by over about 1.8 Å. Each energy is taken against that layer alone. Whatever the equation names is added to the whole layer. Whether such a layer would form, or last at a process's temperature, isn't tested here.", "the_layer_alone_in_rev-vdW-DF2": {"copies_by_their_bonds": {"Co to 1 Co and 1 Si": 16, "Co to 2 Co and 3 Si": 8, "Co to 3 Co and 2 Si": 8}, "contacts_of_bonding_length_between_copies": {"Co–Co": 96}}, "known_errors": ["Against 9 binding energies of H, O and small molecules on Ru, Rh and Ir, derived from measurements, the mean absolute error was 0.33 eV (29% of the mean size) in rev-vdW-DF2, 0.49 (43%) in r²SCAN+rVV10, 0.33 (29%) in optB88-vdW and 0.29 (25%) in RPBE. In rev-vdW-DF2, all of them were too strong. RPBE's error is mostly that of NH₃ and two alkanes, which it binds too weakly or not at all. In rev-vdW-DF2, 7 differences between them of over 0.2 eV (0.61 on average) were 25% off, and 100% had the right sign. So rev-vdW-DF2 missed our pass mark (0.2 eV and 25%, with differences under 50% off and 85% right in sign). Trends between faces are barely tested. No measured case had a halogen, a precursor or a large ligand, or was on Mo or a compound.", "In all 26 whole reactions that were checked against tabulated enthalpies (of metal halides, carbonyls and RuO₄), all four methods put the way from the gaseous precursor to the film too far uphill, by a mean 1.6 to 1.9 eV a molecule (47% to 57% of the mean size). Their spread doesn't show this error, and how it's shared among the steps is unknown.", "That check is of clean faces. Among spectators only two values were checked, water's binding among O on Ru and CO's barrier to burning among O on Rh (with 0.44 of a layer, against the measured 0.5), and the mean absolute error was 0.18 eV (20% of the mean size) in rev-vdW-DF2, 0.33 (37%) in r²SCAN+rVV10, 0.18 (21%) in optB88-vdW and 0.27 (30%) in RPBE. These are too few for a pass.", "A lower arrangement may exist. A fragment that is no step's reactant has seldom had such a start.", "Of 161 random states and tops on covered faces, a search twice as long from another seed found one lower by over 0.1 eV for 29 (18%), by 1.12 eV at most, and only a higher one for 25. It found one for 1 of the 2 that had none.", "In 14 random cases with no spin in the narrower cells, VASP's r²SCAN+rVV10 gave the saddles' heights over their two ends within 0.008 eV of this program's on average (1.0% of their mean size), and 0.04 eV at worst."], "search": "The learned potential PET-MAD relaxed 112 starts, and then 96 changes to the lowest. The starts brought the free molecule down onto the layer, and as that could bond its centre to the surface, 72 more were docked. Another learned potential relaxed the lowest again, with more starts. DFT relaxed 4 of the proposed structures.", "reaction": "Co(iPr-amd)2(g) → Co(iPr-amd)2*", "its_energy_eV": {"covered": {"rev-vdW-DF2": -4.97, "optB88-vdW": -5.08, "RPBE": -0.49, "range": "4.59 eV, 131% of their mean size (0.11 eV without RPBE)", "signs": "agree"}, "clean": {"rev-vdW-DF2": -4.35, "optB88-vdW": -4.43, "RPBE": -0.25}}, "rise_from_the_clean_face_eV": {"rev-vdW-DF2": -0.62, "optB88-vdW": -0.65, "RPBE": -0.23, "range": "0.42 eV, 84% of their mean size (0.03 eV without RPBE)", "signs": "agree"}, "in_rev-vdW-DF2": {"bonded": "Co to 5 Co; N to 1 Co (×4)", "bonded_on_the_clean_face": "Co to 3 Co and 2 Si; N to 1 Si (×2); N to 1 Co (×2)", "bonds_to_the_slab_Å": {"Co1–Co(l)": [2.32, 2.39, 2.39, 2.42, 2.76], "N7–Co(l)": [1.92], "N18–Co(l)": [1.99], "N34–Co(l)": [1.95], "N45–Co(l)": [2.0]}, "own_bonds_Å": {"C2–C6": 1.52, "C6–N7": 1.36, "N7–C8": 1.49, "C8–C10": 1.52, "C8–C14": 1.54, "Co1–N18": 2.0, "C6–N18": 1.39, "N18–C19": 1.5, "C19–C21": 1.52, "C19–C25": 1.54, "C29–C33": 1.51, "C33–N34": 1.33, "N34–C35": 1.49, "C35–C37": 1.53, "C35–C41": 1.53, "Co1–N45": 2.04, "C33–N45": 1.38, "N45–C46": 1.5, "C46–C48": 1.53, "C46–C52": 1.53}, "bader_charge_e": -0.63, "bader_charges_e": {"Co1": 0.47, "C2": 0.01, "C6": 0.81, "N7": -1.04, "C8": 0.32, "C10": 0.0, "C14": 0.02, "N18": -1.06, "C19": 0.32, "C21": -0.01, "C25": 0.02, "C29": 0.02, "C33": 0.95, "N34": -1.1, "C35": 0.31, "C37": 0.01, "C41": 0.02, "N45": -1.08, "C46": 0.3, "C48": 0.01, "C52": 0.01}, "work_function_eV": {"the_layer_alone": 5.01, "with_it": 3.56}, "moment_of_the_cell_μB": {"the_layer_alone": 54.99, "with_it": 54.51}, "wavenumbers_cm-1": "54 58 63 69 79 84 89 96 103 109 120 128 130 137 147 153 155 172 178 180 188 206 208 216 222 228 242 249 254 259 261 270 275 289 316 321 326 335 337 379 380 400 413 417 430 432 462 481 495 509 551 560 570 623 695 753 791 792 802 856 856 885 887 894 902 910 911 930 931 933 937 970 979 981 990 1002 1018 1080 1092 1100 1105 1107 1108 1114 1119 1138 1141 1153 1157 1236 1260 1270 1275 1294 1300 1307 1309 1326 1331 1332 1333 1338 1340 1344 1350 1355 1360 1362 1368 1385 1407 1408 1411 1411 1413 1413 1417 1420 1424 1428 1433 1437 1440 1442 1445 1448 1452 1454 1458 1462 1477 2821 2825 2838 2878 2881 2883 2910 2912 2933 2935 2938 2944 2955 2959 2960 2971 2974 2974 2981 2995 2999 3001 3004 3006 3010 3011 3014 3014 3022 3029 3032 3059 3060 3099", "structure_Å": "Co1 0.00 0.00 3.32; C2 -1.82 -3.70 4.91; H3 -2.83 -4.10 4.75; H4 -1.13 -4.34 4.32; H5 -1.55 -3.82 5.97; C6 -1.73 -2.28 4.39; N7 -2.85 -1.55 4.18; C8 -4.06 -1.88 5.00; H9 -4.48 -2.85 4.65; C10 -5.12 -0.81 4.82; H11 -6.00 -1.05 5.45; H12 -5.46 -0.73 3.77; H13 -4.74 0.18 5.12; C14 -3.75 -1.96 6.51; H15 -3.32 -1.01 6.86; H16 -4.69 -2.13 7.05; H17 -3.07 -2.78 6.78; N18 -0.46 -1.72 4.23; C19 0.58 -2.28 5.15; H20 0.55 -3.38 5.11; C21 1.98 -1.83 4.79; H22 2.70 -2.20 5.55; H23 2.30 -2.26 3.81; H24 2.06 -0.74 4.74; C25 0.27 -1.80 6.58; H26 -0.76 -2.02 6.89; H27 0.42 -0.71 6.65; H28 0.96 -2.28 7.29; C29 1.27 2.44 6.30; H30 2.16 2.04 6.80; H31 0.39 2.12 6.85; H32 1.32 3.54 6.35; C33 1.22 2.00 4.86; N34 2.32 1.78 4.15; C35 3.68 2.05 4.69; H36 4.30 2.01 3.77; C37 3.90 3.46 5.25; H38 3.35 4.20 4.66; H39 4.97 3.70 5.16; H40 3.63 3.57 6.31; C41 4.22 0.93 5.57; H42 5.25 1.18 5.87; H43 3.64 0.76 6.49; H44 4.26 -0.02 5.01; N45 0.00 1.82 4.24; C46 -1.30 2.25 4.87; H47 -2.00 2.16 4.02; C48 -1.85 1.31 5.94; H49 -1.87 0.28 5.55; H50 -2.89 1.60 6.16; H51 -1.30 1.32 6.89; C52 -1.34 3.72 5.29; H53 -0.80 4.36 4.57; H54 -2.39 4.06 5.30; H55 -0.92 3.91 6.29; Co(l) -0.58 -2.07 2.27; Co(l) -1.32 0.37 1.44; Co(l) 0.93 -0.58 1.19; Co(l) -0.03 2.18 2.27; Co(l) 2.29 1.15 2.30; Co(l) -3.03 -1.00 2.35"}, "notes": ["Each method takes the free molecule at its own lowest spin, with 1 unpaired electron in rev-vdW-DF2, but 3 in r²SCAN+rVV10 and 3 in RPBE. On the surface they all began from rev-vdW-DF2's spin, so one that favours another may bind it too weakly, by up to several tenths of an eV."], "doubts": ["Some of these results are doubtful; see the notes after them."], "notes_on_the_results": {"doubts": ["Co(iPr-amd)2* has a moment, but r²SCAN+rVV10 would make the whole slab a magnet. So that method ran without spin, and its energy includes rev-vdW-DF2's change with spin, of -6.08 eV.", "Co(iPr-amd)2* has a moment in RPBE that differs from rev-vdW-DF2's by over 2 μB, so that energy may include the slab's own magnetism.", "Co(iPr-amd)2* on the clean face has a moment, but r²SCAN+rVV10 would make the whole slab a magnet. So that method ran without spin, and its energy includes rev-vdW-DF2's change with spin, of -0.08 eV.", "The layer alone has a moment, but r²SCAN+rVV10 would make the whole slab a magnet. So that method ran without spin, and its energy includes rev-vdW-DF2's change with spin, of -6.51 eV."]}, "run_times": ["a search for a fragment's layers with the learned potential PET-MAD (165 atoms): 9,446 s on 16 vCPUs (AMD EPYC).", "anneals by molecular dynamics, and relaxations with a learned potential, and not DFT (160 atoms): 124 s on one shared H100.", "relaxations with a learned potential, and not DFT, 2 runs (160 to 215 atoms): 2 to 99 s each on one shared H100.", "rev-vdW-DF2 relaxation of a slab in our DFT code, 8 runs (160 to 215 atoms): 483 to 1,586 s each on 16 vCPUs (AMD EPYC, Intel Xeon).", "rev-vdW-DF2 single point on a slab in our DFT code, with a search for lower electronic states, 6 runs (160 to 215 atoms): 63 to 2,456 s each on 16 vCPUs (AMD EPYC, Intel Xeon).", "a search for a fragment's poses with the learned potential PET-MAD (215 atoms): 5,576 s on 16 vCPUs (AMD EPYC).", "r²SCAN+rVV10 single point on a slab in our DFT code, with a search for lower electronic states, 2 runs (160 to 215 atoms): 435 to 803 s each on 16 vCPUs (Intel Xeon).", "optB88-vdW single point on a slab in our DFT code, with a search for lower electronic states, 2 runs (160 to 215 atoms): 608 to 1,727 s each on 16 vCPUs (AMD EPYC).", "RPBE single point on a slab in our DFT code, with a search for lower electronic states, 2 runs (160 to 215 atoms): 1,016 to 1,899 s each on 16 vCPUs (AMD EPYC).", "rev-vdW-DF2 force constants of an adsorbate by finite differences in our DFT code, 10 runs (215 atoms): 1,875 to 10,147 s each on 16 vCPUs (AMD EPYC, Intel Xeon)."]}